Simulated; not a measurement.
{"formula": "Cs2Sc2USe6", "space_group": "C2/m", "property": "relaxed structure and formation energy", "method": {"name": "r²SCAN+rVV10", "program": "dft", "known_error": "On compounds of Pa to Cm in our tests, with or without rVV10, it missed over 50 measured formation enthalpies by 0.07 to 0.08 eV per atom and 147 volumes by 2.2% on average. Its competing phases and elements may have used any of our builds. Put on one zero, their energies agreed within 0.13 meV per atom in nine of ten, but about one magnetic run in fifty ended in another state."}, "notes": ["A learned potential took the relaxation's first steps, and DFT finished it. No distortion of lower symmetry was looked for, except any that an order of spins or orbitals brings, so the crystal may be unstable against one.", "The values with spin–orbit coupling rest on a further run, with no atom moved and the spins started along c. All the others leave it out. With Pa to Cm we haven't tested the coupling's effect on the formation energy against measurement, and it can differ much between functionals and between programs.", "The hull is built from a list of measured and predicted phases of these elements, in the same method. Most of those were relaxed by a learned potential and then loosely by DFT, which in a few left the potential's cell as it was.", "In our tests the cohesive energies of 22 transition metals missed by 0.4 eV per atom on average, and a compound carries its elements' errors in proportion.", "In our tests the cohesive energies of Th to Cm missed by up to 1 eV per atom.", "A label such as Se1 counts that element's sites, in the structure's order.", "The formation energy is relative to bcc Cs, hcp Sc (ferromagnetic in r²SCAN+rVV10, unlike the real metal; the moments lower that metal by about 40 meV per Sc atom), α-U and trigonal Se.", "Our list of phases has no other structure of this formula, so none was compared.", "A partly filled 5f shell has several states in r²SCAN, and a calculation can end in one that is up to 0.1 eV per atom above the lowest, with another gap and another ranking of the magnetic orders.", "The moments on uranium are the spins alone, without the orbital moment, which opposes the spin and is usually as large or larger. The real moments on uranium, and their order, may be quite different, or they may vanish.", "Uranium has no stable isotope, so this crystal is radioactive.", "Its gap is called direct or indirect in the zone of the magnetic cell, which is twice as large as the crystal's primitive cell and folds its bands. r²SCAN puts the filled 5f levels of uranium too high and the empty ones too low, so the real gap may be much wider than r²SCAN's.", "With spin–orbit coupling a gap in r²SCAN+rVV10 is usually too narrow, so it needn't be nearer the real one than the gap without.", "r²SCAN+rVV10 can choose the wrong magnetic order, or give one to a crystal that really has none."], "caution": "Some of these results are doubtful; see the notes after them.", "values": {"formation_energy_eV_per_atom": -1.799, "energy_above_hull_meV_per_atom": 0, "cohesive_energy_eV_per_atom": 4.73, "band_gap_eV": 0.86, "gap_is_direct": false, "least_direct_gap_eV": 0.93, "density_g_per_cm3": 5.01, "volume_Å3_per_atom": 32.14, "magnetic_order": "antiferromagnetic", "kind_of_order_is_decided_in_this_method": false, "net_moment_μB_per_formula_unit": 0.0, "formation_energy_with_spin_orbit_eV_per_atom": -1.799, "band_gap_with_spin_orbit_eV": 0.72, "dimensions_of_bonding": 3, "is_polar": false, "nearest_neighbours_Å": {"Sc–Se": 2.72, "U–Se": 2.82, "Cs–Se": 3.54}, "neighbours": {"Cs": "6 Se (2 at 3.54, 2 at 3.58 and 2 at 3.60 Å)", "Sc": "6 Se (2 at 2.72, 2 at 2.73 and 2 at 2.75 Å) [ScSe₆ octahedron, angles 85 to 93°]", "U": "6 Se (4 at 2.82 and 2 at 2.85 Å) [USe₆ octahedron, angles 86 to 94°]", "Se1": "2 Sc at 2.72 Å, 1 U at 2.85 Å and 2 Cs at 3.60 Å", "Se2": "2 Sc at 2.73 and 2.75 Å, 1 U at 2.82 Å and 2 Cs at 3.54 and 3.58 Å"}, "shortest_distances_of_other_pairs_Å": {"Sc–Sc": 3.98, "Cs–Cs": 3.99}, "lowest_mixture_of_other_formulas": [{"formula": "CsSc3Se5", "space_group": "Pnma", "share_of_atoms": 0.409, "formation_energy_eV_per_atom": -1.97, "structure_is_by_analogy": true}, {"formula": "Cs2U2Se5", "space_group": "Cmce", "share_of_atoms": 0.409, "formation_energy_eV_per_atom": -1.59, "structure_is_from": "Alexandria"}, {"formula": "CsScSe2", "space_group": "P6_3/mmc", "share_of_atoms": 0.182, "formation_energy_eV_per_atom": -1.867, "structure_is_from": "Alexandria"}], "energy_above_that_mixture_meV_per_atom": -3}, "structure": {"cell": {"a": 6.964, "b": 12.02, "c": 8.744, "beta": 104.99}, "sites": [["Cs", "4g", 0, 0.166, 0], ["Sc", "4h", 0, 0.3343, 0.5], ["U", "2c", 0, 0, 0.5], ["Se", "4i", 0.2883, 0, 0.3199], ["Se", "8j", 0.2314, 0.1711, 0.6785]], "relaxed_in": "r²SCAN+rVV10", "before_relaxation": {"source": "a calculated one from the Alexandria database", "space_group": "C2/m", "cell": {"a": 6.979, "b": 12.153, "c": 8.869, "beta": 105.24}, "sites": [["Cs", "4g", 0, 0.1658, 0], ["Sc", "4h", 0, 0.3328, 0.5], ["U", "2c", 0, 0, 0.5], ["Se", "4i", 0.2842, 0, 0.3226], ["Se", "8j", 0.2302, 0.1705, 0.6773]]}}, "notes_on_the_results": {"notes": ["Through its 6 Se, Sc shares edges with 3 Sc and 3 U. Through its 6 Se, U shares edges with 6 Sc. That count leaves out Cs.", "The relaxed crystal is itself among the listed phases, one from Alexandria.", "The magnetic order is undecided, since the orders that were compared may have ended in different structures or states.", "Its band edges weren't searched for again with spin–orbit coupling, so its gap with that may be too wide."]}, "run_times": {"relaxation_and_ground_state": ["The learned potential PET-OMat, first guess at the structure, which DFT may not use (11 atoms): 11 s on 4 vCPUs (AMD EPYC).", "r²SCAN+rVV10 single point, 6 runs (11 atoms): from 18 s (36 k-points, light settings) to 48 s (30 k-points, spin-polarised) on 4 vCPUs (Intel Xeon), summing to 4.0 min.", "r²SCAN+rVV10 single point, 8 runs (spin-polarised): from 13 s (22 atoms, 21 k-points, light settings) to 63 s (22 atoms, 18 k-points, light settings) on 16 vCPUs, summing to 4.4 min.", "r²SCAN+rVV10 relaxation, with its SCF unconverged, 4 runs (spin-polarised): from 91 s (11 atoms, 75 k-points) to 5.4 min (22 atoms, 64 k-points) on 16 vCPUs, summing to 16 min.", "r²SCAN+rVV10 relaxation, 2 runs (11 atoms, spin-polarised): 11 min (75 k-points, 6 steps) and 12 min (108 k-points, 2 steps) on 16 vCPUs (Intel Xeon).", "r²SCAN+rVV10 relaxation, 2 runs (spin-polarised): 8.7 min (11 atoms, 128 k-points, 2 steps) and 25 min (22 atoms, 64 k-points, 5 steps) on 32 vCPUs (Intel Xeon).", "r²SCAN+rVV10 single point with band energies, 3 runs (22 atoms, spin-polarised): from 76 s (18 k-points, bands at 14 k-points) to 2.4 min (64 k-points, bands at 100 k-points) on 16 vCPUs (Intel Xeon), summing to 5.5 min.", "r²SCAN+rVV10+SOC single point with band energies (22 atoms, 18 k-points, bands at 14 k-points): 87 s on 16 vCPUs (AMD EPYC).", "Together these used 32 vCPU-hours."]}}